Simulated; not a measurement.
{"formula": "BaBr2", "space_group": "Pnma", "property": "electric field gradients and quadrupole couplings", "method": {"name": "r²SCAN+rVV10", "program": "dft", "known_error": "In our tests on 74 crystals, 83 quadrupole couplings of various elements lay typically 10% from the measured ones, and within 25% four times in five, though small ones can be far off."}, "notes": ["The gradients are for atoms at rest. Vzz is the tensor's principal value of largest size. A coupling is the size of eQVzz/h, for the isotope's tabulated quadrupole moment Q (Stone, IAEA, INDC(NDS)-0833, 2021). A site's number counts its element's sites in the structure's order.", "The remaining notes are on the crystal's structure and ground state.", "The gap of a halide in r²SCAN+rVV10 is typically 25 to 35% too narrow, by our tests."], "caution": "Some of these results are doubtful; see the notes after them.", "structure": {"cell": {"a": 8.229, "b": 4.934, "c": 9.921}, "sites": [["Ba", "4c", 0.2481, 0.25, 0.1198], ["Br", "4c", 0.0295, 0.25, 0.8294], ["Br", "4c", 0.1436, 0.25, 0.4313]], "relaxed_in": "r²SCAN+rVV10", "starting_structure": "a measured one from the Crystallography Open Database"}, "values": {"sites": {"Ba": {"Vzz_1e21_V_per_m2": -4.93, "asymmetry": 0.81, "isotope": "137Ba", "quadrupole_coupling_size_MHz": 28.1, "highest_NQR_line_MHz": 15.5}, "Br1": {"Vzz_1e21_V_per_m2": -4.2, "asymmetry": 0.15, "Vzz_axis": "towards a neighbouring Ba", "isotope": "79Br", "quadrupole_coupling_size_MHz": 31.4, "highest_NQR_line_MHz": 15.7}, "Br2": {"Vzz_1e21_V_per_m2": 5.01, "asymmetry": 0.04, "Vzz_axis": "at 43° to its shortest bond (to Ba)", "isotope": "79Br", "quadrupole_coupling_size_MHz": 37.4, "highest_NQR_line_MHz": 18.7}}}, "ground_state": {"method": "r²SCAN+rVV10", "program": "dft", "energy_above_hull_meV_per_atom": 0, "magnetic_order": "none"}, "notes_on_the_results": {"notes": ["By Löwdin's projections, Br1's p orbital along the axis of Vzz holds 1.84 electrons, and the two across it 1.82 each on average; Br2's p orbital along the axis of Vzz holds 1.78 electrons, and the two across it 1.82 each on average. These counts move charge from anions to cations, so they compare only between sites with like neighbours, and to about 0.03 electron. In our tests an imbalance of under 0.2 electron followed the gradient poorly.", "Where the asymmetry is near 1, Vzz's sign and axis say little."]}, "run_times": {"this_property": ["r²SCAN+rVV10 single point with electric field gradients (12 atoms, 108 k-points): 26 s on 4 vCPUs (AMD EPYC).", "r²SCAN+rVV10 single point (12 atoms, 108 k-points): 29 s on 4 vCPUs (AMD EPYC).", "Together these used 3.7 vCPU-minutes."]}}